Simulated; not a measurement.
{"formula": "HgCdS2", "space_group": "Pna2_1", "property": "Pockels effect", "method": {"name": "r²SCAN perturbation theory for χ⁽²⁾, the Raman tensors and the Born charges, and r²SCAN+rVV10 finite displacements for the vibrations at Γ, in a clamped cell at 0 K and at low optical frequency", "program": "The DFT code, with our own scripts for combining those by Veithen, Gonze and Ghosez's formula", "known_error": "The error of these figures isn't known, since our tests against measurement counted no such run."}, "notes": ["The values leave out spin–orbit coupling.", "The remaining notes are on the crystal's structure and ground state.", "Without spin–orbit coupling, a narrow gap in r²SCAN+rVV10 of a compound of Sb, Te, Hg or Tl can be too wide as well as too narrow."], "structure": {"cell": {"a": 7.2, "b": 8.304, "c": 6.777}, "sites": [["Hg", "4a", 0.0834, 0.1245, 0], ["Cd", "4a", 0.0838, 0.6245, 0.0002], ["S", "4a", 0.0821, 0.6237, 0.6261], ["S", "4a", 0.0844, 0.1269, 0.6224]], "relaxed_in": "r²SCAN+rVV10", "starting_structure": "a calculated one from the Alexandria database"}, "values": {"largest_r_pm_per_V": null, "largest_n3r_pm_per_V": null, "largest_n3r_over_the_permittivity_along_the_field_pm_per_V": null}, "ground_state": {"method": "r²SCAN+rVV10", "program": "dft", "energy_above_hull_meV_per_atom": 25, "magnetic_order": "none"}, "notes_on_the_results": {"notes": ["This run failed a check, so its figures are only in these notes, as calculated, and aren't given as values. In r²SCAN+rVV10 the least direct gap is only 0.70 eV, just under our limit of 0.7 eV, below which a response of third order depends strongly on the gap, and may not be converged.", "The electrons' response keeps r²SCAN's own gap, which is about 0.7 eV on its k-mesh, though a mesh can miss the band edges. The cell is clamped, as above its acoustic resonances, so the part that a piezoelectric strain adds is left out.", "r in pm/V, with its electrons' and its ions' parts in brackets, and x, y and z along a, b and c: r₃₃ = +8.79 (+3.22, +5.58), r₂₃ = −4.31 (−1.65, −2.66), r₅₁ = −3.69 (−1.57, −2.12), r₄₂ = −3.37 (−1.63, −1.73), r₁₃ = −3.34 (−1.58, −1.76), and symmetry gives the rest.", "The largest coefficient for any polarisation of the light and direction of the field is 8.79 pm/V, for light polarised along c and a field along c. The clamped permittivity along that field is 13.8.", "Of that coefficient, taken as positive, the electrons give +3.22 pm/V and the ions +5.58. The ions' largest parts come from the vibrations at 202 cm⁻¹ (+3.37 pm/V, with its kinetic energy 80% on S and 15% on Cd), 46 cm⁻¹ (+0.85 pm/V, with 71% on Cd, 17% on Hg and 13% on S) and 54 cm⁻¹ (+0.70 pm/V, with 70% on Cd, 18% on Hg and 12% on S).", "The electrons' refractive index n at low frequency is 2.643 for light polarised along a, 2.635 along b and 2.649 along c. A field E changes the refractive index n by −n³rE/2.", "The product n³r reaches 164 pm/V, for about the same light and field as r.", "The ratio of n³r to the clamped permittivity along the field reaches 11.8 pm/V, for about the same light and field as r."]}, "run_times": {"this_property": ["r²SCAN DFPT Raman tensors and χ⁽²⁾ with their ground state (16 atoms, 48 k-points, 180-point k-mesh for the density and further k-points of its own for the field's response): 17 min on 16 vCPUs (Intel Xeon).", "r²SCAN+rVV10 finite-difference Γ-point phonons with their ground state (16 atoms, 96 k-points): 4.2 min on 16 vCPUs (AMD EPYC).", "r²SCAN DFPT permittivity and Born charges with their ground state (16 atoms, 96 k-points, further k-points of its own for the field's response): 2.8 min on 16 vCPUs (AMD EPYC).", "Together these used 6.4 vCPU-hours."]}}